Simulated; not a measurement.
{"formula": "CuGaSeS", "space_group": "I2_12_12_1", "property": "elastic stiffness", "method": {"name": "r²SCAN, from the stresses under strains of about 1% with the atoms relaxed, at 0 K", "program": "dft", "known_error": "In our tests of r²SCAN on semiconductors and insulators without moments, the bulk modulus was typically 6% from the measured one (167 crystals), and the shear modulus 4%, mostly too high (57)."}, "notes": ["The constants are the independent ones, in Voigt's notation, with x along a and y in the plane of a and b.", "The first three moduli are a polycrystal's, as Hill's means of Reuss's and Voigt's bounds, and they give the sound speeds and the Debye temperature. The hydrostatic bulk modulus is a single crystal's, in the limit of zero pressure. The minimum conductivity is Cahill's estimate of what vibrations alone would carry in the same solid fully disordered, at high temperature, and isn't the crystal's.", "An elastically stable crystal can still have unstable vibrations.", "The remaining notes are on the crystal's structure and ground state.", "r²SCAN puts Cu's and Ag's filled d levels too high, so such a compound's gap is typically 0.6 to 1.1 eV too narrow, and can close."], "structure": {"cell": {"a": 5.437, "b": 5.476, "c": 10.821}, "sites": [["Cu", "4c", 0, 0.25, 0.11], ["Ga", "4c", 0, 0.25, 0.6216], ["Se", "4a", 0.7593, 0, 0.25], ["S", "4b", 0.25, 0.9949, 0]], "relaxed_in": "r²SCAN", "starting_structure": "a calculated one from the Materials Project"}, "values": {"bulk_modulus_GPa": 77.2, "shear_modulus_GPa": 35.4, "young_modulus_GPa": 92.1, "poisson_ratio": 0.3, "elastically_stable": true, "elastic_constants_GPa": {"C11": 105, "C12": 62.6, "C13": 62.1, "C22": 106, "C23": 63.1, "C33": 108, "C44": 49.0, "C55": 47.1, "C66": 50.0}, "density_g_per_cm3": 5.04, "hydrostatic_bulk_modulus_GPa": 77.2, "bulk_modulus_bounds_GPa": [77.2, 77.2], "shear_modulus_bounds_GPa": [32.7, 38.0], "universal_anisotropy_index": 0.8, "bulk_over_shear_modulus": 2.18, "young_moduli_along_x_y_z_GPa": [59.6, 59.6, 61.4], "linear_compressibilities_along_x_y_z_per_TPa": [4.49, 4.28, 4.18], "longitudinal_sound_speed_km_per_s": 4.97, "transverse_sound_speed_km_per_s": 2.65, "mean_sound_speed_km_per_s": 2.96, "debye_temperature_K": 324, "minimum_lattice_thermal_conductivity_W_per_m_K": 0.77}, "ground_state": {"method": "r²SCAN", "program": "dft", "energy_above_hull_meV_per_atom": 8, "magnetic_order": "none"}, "run_times": {"this_property": ["r²SCAN relaxation in a fixed cell for the elastic constants, 3 runs (8 atoms, 320 k-points, 5 steps): 45 s to 2.1 min each on 16 vCPUs, summing to 4.0 min.", "r²SCAN relaxation in a fixed cell for the elastic constants (8 atoms, 320 k-points, 6 steps): 13 s on one H100 GPU.", "r²SCAN relaxation in a fixed cell for the elastic constants, 3 runs (8 atoms, 320 k-points): from 92 s (3 steps) to 5.0 min (5 steps) on 4 vCPUs (Intel Xeon), summing to 11 min.", "Together these used 1.8 vCPU-hours and 13 s of an H100."]}}